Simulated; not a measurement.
{"formula": "FeCl2", "space_group": "C2/m", "property": "relaxed structure and ground state", "method": {"name": "LAK", "program": "VASP 6.6.1", "in_general": "The crystal is relaxed with density functional theory in VASP, a plane-wave PAW code, using LAK, a meta-GGA functional, with spin. DFT starts from a learned potential's guess (PET-MAD or PET-OMat) where that lies near the starting structure, and from the starting structure too where the guess goes far. A few collinear magnetic orders are tried wherever a moment survives, and the relaxation keeps the starting symmetry unless such an order lowers it. All this is at 0 K, for perfectly ordered crystals, without zero-point energy, spin–orbit coupling, a Hubbard U or long-range dispersion forces. VASP gives the energies, forces and stresses, and our own optimiser moves the atoms and the cell, with the stress corrected for the finite cutoff."}, "caution": "Some of these results are doubtful; see the notes after them.", "structure": {"cell": {"a": 6.16, "b": 3.763, "c": 11.899, "beta": 102.45}, "sites": [["Fe", "4i", 0.2468, 0, 0.2498], ["Cl", "4i", 0.1277, 0, 0.8671], ["Cl", "4i", 0.3783, 0, 0.6333]], "relaxed_in": "LAK", "starting_structure": "a calculated one from the Materials Project", "before_relaxation": {"space_group": "R-3m", "cell": {"a": 3.526, "c": 18.275}, "sites": [["Fe", "3a", 0, 0, 0], ["Cl", "6c", 0, 0, 0.2579]]}}, "values": {"volume_Å3_per_atom": 22.44, "density_g_per_cm3": 3.13, "formation_energy_eV_per_atom": -1.242, "band_gap_eV": 1.17, "least_direct_gap_eV": 1.17, "magnetic_order": "antiferromagnetic", "net_spin_moment_μB_per_formula_unit": 0.0, "largest_atomic_spin_moment_μB": 3.56}, "notes_on_the_results": {"notes": ["Relaxed FeCl₂: space group C2/m, 6 atoms in the primitive cell, 22.44 Å³ per atom, 3.13 g/cm³", "The crystal began in space group R-3m with 3 atoms in the primitive cell, and lost some of that symmetry.", "Neighbours: Fe has 6 Cl (1 at 2.42, 1 at 2.43 and 4 at 2.56 Å) [FeCl₆ octahedron, angles 85 to 95°]. Cl1 has 3 Fe (1 at 2.42 and 2 at 2.56 Å). Cl2 has 3 Fe (1 at 2.43 and 2 at 2.56 Å). The shortest Fe–Fe distance is 3.61 Å.", "The strongest bonds, judged by their lengths, form layers, and the shortest contact between those is Cl–Cl at 3.71 Å.", "Formation energy: −1.242 eV per atom, from ferromagnetic bcc Fe (space group Im-3m) and Cl₂ molecules.", "Magnetism: undecided, since the states that were compared may fill their orbitals differently. The results here are for the one that ends lowest, which is antiferromagnetic, with no net moment. Spins are opposed in all of the Fe–Fe pairs at 3.61 Å and in none at 3.76 Å. The moments within atomic spheres, whose radii are about 0.4 of each atom's shortest bond and so grow with it, are Fe ±3.56 μB.", "This is the lowest state found from 13 collinear starts. On the structure relaxed from parallel spins, rougher runs with fewer k-points give the states these energies in meV per Fe, by the share of Fe–Fe pairs that are opposed: 2/3 at 3.59 Å and 5/12 at 6.22 Å, −127; 2/3 at 3.59 Å and half at 6.22 Å, −126; 2/3 at 3.59 Å and 1/3 at 6.22 Å, −126; this order (2/3 at 3.59 Å and 7/12 at 6.22 Å), −117; parallel, 0. With each relaxed and with the full k-points, this state lies 140 meV per Fe below parallel spins. The order that is lowest in the list ends 6.8 meV per Fe above this one. The list leaves out further states, from −117 up. In the list, the state at 0 is a metal.", "The starting symmetry leaves electrons in a partly filled degenerate level, which this order's lower symmetry splits. Parallel spins weren't found with it split alike, so the difference between the two isn't a coupling of spins alone, and isn't counted as one.", "Band gap (LAK): 1.17 eV, direct. That is in the zone of the magnetic cell, which is twice as large as the crystal's primitive cell and folds its bands."]}, "run_times": {"this_calculation": ["VASP, LAK single point, 17 runs (light settings): from 22 s (3 atoms, 242 k-points) to 19 min (12 atoms, 64 k-points, spin-polarised) on 4 vCPUs, summing to 79 min.", "VASP, LAK single point (12 atoms, 64 k-points, spin-polarised, light settings): 6.5 min on 16 vCPUs (AMD EPYC).", "The learned potential PET-OMat, finite-difference Hessian to precondition DFT's relaxation, 11 runs: from 8 s (3 atoms) to 14 s (12 atoms) on 4 vCPUs, summing to 1.8 min.", "VASP, LAK relaxation, 10 runs (spin-polarised): from 3.2 min (3 atoms, 338 k-points, 3 steps) to 94 min (12 atoms, 80 k-points, 12 steps) on 16 vCPUs, summing to 5.6 h.", "VASP, LAK relaxation (12 atoms, 80 k-points, spin-polarised, 7 steps): 47 min on 32 vCPUs (AMD EPYC).", "VASP, LAK single point with band energies (12 atoms, 80 k-points, bands at 131 k-points, spin-polarised): 19 min on 16 vCPUs (Intel Xeon).", "Together these used 128 vCPU-hours."]}}